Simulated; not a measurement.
{"formula": "GeO2", "space_group": "I-4m2", "property": "second-order optical susceptibility", "method": {"name": "r²SCAN perturbation theory to third order, for the electrons at low frequency with the ions held", "program": "The DFT code, with our own scripts for the figures over directions", "known_error": "In our tests on 17 crystals with gaps over 1.5 eV in r²SCAN, a main entry was typically 15% from the one measured with infrared light and at worst 3 times it, in NaNO₂, and small entries were far rougher."}, "notes": ["The response has local fields but no excitons, and keeps r²SCAN's own gap, which is about 4.5 eV on its k-mesh, though a mesh can miss the band edges.", "d is half of χ⁽²⁾, in Voigt's notation with x, y and z along a, b and c. Symmetry, and Kleinman's at low frequency, gives the entries that aren't listed, and all change sign in the inverted crystal.", "A powder's d is Kurtz and Perry's root mean square over orientations, which ignores phase matching. The largest d is a size, without its sign.", "Miller's ratio is the powder's d over the cube of the mean linear susceptibility.", "The remaining notes are on the crystal's structure and ground state.", "The gap in r²SCAN is typically 20 to 30% too narrow, by our tests."], "values": {"powder_d_pm_per_V": 1.54, "largest_d_with_pump_and_harmonic_polarised_alike_pm_per_V": 2.1, "light_polarised_for_that_d": "at θ = 55° from z and φ = 0° from x", "d_pm_per_V": {"d31": -1.82}, "refractive_indices_for_light_polarised": {"across c": 1.581, "along c": 1.578}, "miller_ratio_pm_per_V": 0.457}, "measured": ["Measured on GeO2 (P3221): refractive index 1.695 (single crystal, at 589 nm, in the basal plane, polarizing microscope).", "Measured on GeO2 (P3121): refractive index 1.735 (at 589 nm, along c, polarizing microscope).", "Measured on GeO2 (α-quartz type, P3121): refractive index 1.695 (in the basal plane).", "Measured on GeO2 (α-quartz type, P3121): refractive index 1.735 (along c)."], "structure": {"cell": {"a": 9.017, "c": 5.05}, "sites": [["Ge", "8g", 0.175, 0.175, 0], ["O", "8h", 0.1937, 0.6937, 0.25], ["O", "8i", 0.1967, 0, 0.1439]], "relaxed_in": "r²SCAN", "starting_structure": "a calculated one from the Alexandria database"}, "ground_state": {"method": "r²SCAN", "program": "dft", "energy_above_hull_meV_per_atom": 86, "magnetic_order": "none"}, "notes_on_the_results": {"notes": ["The remaining notes are on the crystal's structure and ground state.", "The crystal's relaxation began in space group I-4 with 12 atoms in the primitive cell, and ended within 0.03 Å of the higher symmetry of space group I-4m2.", "The crystal lies 86 meV per atom above another structure of this formula, one from the Materials Project in space group P4_2/mnm."]}, "run_times": {"this_property": ["r²SCAN DFPT Raman tensors and χ⁽²⁾ with their ground state (12 atoms, 3×3×3 k-mesh, 5×5×5 k-mesh for the density and further k-points of its own for the field's response): 30 s on 16 vCPUs (AMD EPYC)."]}}